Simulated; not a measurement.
{"formula": "SbSBr", "space_group": "Pnma", "property": "an insulator's quasiparticle gap, with spin–orbit coupling", "method": {"name": "G₀W₀ with spin–orbit coupling, starting from the crystal as relaxed in r²SCAN+rVV10", "program": "dft", "run_in": "G₀W₀ with spin–orbit coupling", "as_run": ["G₀W₀ from r²SCAN, by the DFT code, on the structure that r²SCAN+rVV10 relaxed in the DFT code, with the screening's full dependence on frequency and without phonons. Each band edge is then moved as spin–orbit coupling moves it in r²SCAN."], "by_quantity": ["band gap, least direct gap: G₀W₀ from r²SCAN, plus r²SCAN's shift by spin–orbit coupling"], "in_general": "One step of many-body perturbation theory corrects the band edges, usually r²SCAN's. With elements beyond Ni, each then moves as spin–orbit coupling moves it in r²SCAN. Excitons and phonons are left out. On 23 heavy-atom crystals it missed measured gaps by 0.2 eV on average and 0.9 at worst, mostly too wide. Beyond those, CsF's was 0.8 too narrow. Copper's filled d levels make gaps about 1 eV too narrow, probably partly because our basis is incomplete. The DFT code calculates the quasiparticle levels, and r²SCAN's with and without the coupling. Our own scripts extrapolate the first in plane waves and k-points, interpolate them onto the crystal's denser bands, and add the coupling's effect.", "caveats": ["No parameter was fitted to measurement, but r²SCAN is G₀W₀'s usual start here because it came nearest to measured gaps in tests, which may have included this crystal."]}, "notes": ["G₀W₀ from r²SCAN, by the DFT code, on the structure that r²SCAN+rVV10 relaxed in the DFT code, with the screening's full dependence on frequency and without phonons. Each band edge is then moved as spin–orbit coupling moves it in r²SCAN."], "caution": "Some of these results are doubtful; see the notes after them.", "structure": {"cell": {"a": 8.332, "b": 3.948, "c": 9.774}, "sites": [["Sb", "4c", 0.1199, 0.25, 0.1331], ["S", "4c", 0.339, 0.25, 0.4531], ["Br", "4c", 0.0129, 0.25, 0.6762]], "relaxed_in": "r²SCAN+rVV10", "starting_structure": "a measured one from the Crystallography Open Database"}, "values": {"band_gap_by_G₀W₀_plus_r²SCAN's_shift_by_spin–orbit_coupling_in_eV": 2.56, "least_direct_gap_by_G₀W₀_plus_r²SCAN's_shift_by_spin–orbit_coupling_in_eV": 2.73, "excess_of_the_least_direct_gap_over_the_band_gap_by_G₀W₀_plus_r²SCAN's_shift_by_spin–orbit_coupling_in_eV": 0.17}, "notes_on_the_results": {"notes": ["Band gap in G₀W₀, with spin–orbit coupling: 2.56 eV, indirect, from a point near k = (0, 0.22, 0) to a point near k = (0.25, 0, 0.35). The least direct gap is 2.73 eV, at a point near k = (0.17, 0, 0.33). Here k is in the reciprocal axes of the conventional cell. Without the coupling the band gap is 2.65 eV. The steps and the error that follow are of that gap.", "In r²SCAN without rVV10, G₀W₀'s two edge states lie 1.99 eV apart. With bare exact exchange in place of r²SCAN's exchange and correlation they would lie 7.3 eV apart, so screening takes back 4.7 eV. The quasiparticles' weights Z are 0.76 at the top and 0.79 at the bottom.", "Convergence: 20 k-points, with the screening and the empty bands cut off at 100 eV, give an unconverged 2.54 eV. Extrapolating the mesh, from 8 and 20 points, changes that by −0.01 eV. Extrapolating the basis, by runs with harder PAW files and cutoffs of up to 260 eV on a coarser mesh, and by a remainder that is fitted to higher cutoffs in small cells, changes it by +0.12 eV. An edge lies between the mesh's points, where the correction is interpolated. The numerical error is about ±0.06 eV, mostly from the basis."], "on_the_method": {"caveats": ["An edge lies between the mesh's points, where the correction is interpolated. The numerical error is about ±0.06 eV, mostly from the basis."], "uncertainty_of_the_calculation": {"band gap": "0.06 eV"}}}, "run_times": {"this_calculation": ["G₀W₀@r²SCAN quasiparticle energies with their ground state, 4 runs (12 atoms): from 27 s (2 k-points, 786 bands, 100 eV screening cutoff) to 95 s (2 k-points, 1,635 bands, 165 eV screening cutoff) on 4 vCPUs (Intel Xeon), summing to 4.0 min.", "G₀W₀@r²SCAN quasiparticle energies with their ground state, 2 runs (12 atoms): 25 s (20 k-points, 786 bands, 100 eV screening cutoff) and 49 s (2 k-points, 3,148 bands, 260 eV screening cutoff) on 16 vCPUs (Intel Xeon).", "r²SCAN+rVV10 single point with band energies, 2 runs (12 atoms, 36 k-points): 14 s (bands at 5 k-points) and 17 s (bands at 8 k-points) on 4 vCPUs (Intel Xeon).", "r²SCAN single point, 2 runs (12 atoms): 10 s (36 k-points) and 26 s (126 k-points) on 4 vCPUs (Intel Xeon).", "r²SCAN single point with band energies (12 atoms, 36 k-points, bands at 69 k-points): 9 s on 16 vCPUs (Intel Xeon).", "r²SCAN single point with band energies, 3 runs (12 atoms, 36 k-points): from 14 s (bands at 7 k-points) to 26 s (bands at 33 k-points) on 4 vCPUs (Intel Xeon), summing to 55 s.", "r²SCAN+SOC single point with band energies (12 atoms, 36 k-points, with a search for the band edges over many further k-points): 11 s on 16 vCPUs (Intel Xeon).", "Together these used 49 vCPU-minutes."]}}